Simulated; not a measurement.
{"material": "amorphous Al₅₅Y₂₄Si₂₁ oxynitride with 44% N", "family": "silicate glasses and oxynitrides", "design": {"base": "Al", "second": "Si", "second_percent": 21, "third": "Y", "third_percent": 24, "fourth": null, "fourth_percent": 0, "nitrogen": 44}, "nominal_atomic_percent": {"Al": 23.75, "N": 25.0, "O": 31.82, "Si": 9.07, "Y": 10.36}, "method": "One cell of this glass, which learned potentials quenched from the melt and DFT then relaxed. One cell's values scatter about the glass's. Springs kept the hot anions from pairing. So fast a quench leaves more disorder than a real glass has, and the composition may really crystallise or unmix. VASP then calculated the cells in r²SCAN+rVV10 at one k-point, without spin. A cell counts as relaxed if no force is over 0.15 eV/Å. A learned potential proposes how the ions follow a strain or a field, and directions in which it slides are pinned. That can leave one cell's modulus a fifth too high. The moduli are Voigt's averages, an upper bound. Neighbours are counted within 1.32 times the cation's usual distance to its three nearest anions, and their means are over the cations. The mean bond length averages each kind of bond's median. The formation energy is from the elements' crystals and molecules, whose runs had their own cutoff and k-meshes, with no correction. The electrons' responses are plain r²SCAN's. The spectrum is of independent electrons on a finer mesh, with the empty bands raised by HSE06's shift. Tauc's line is fitted where α is 30,000 to 200,000 per cm, and no gap is given where it ends well below the cells' lowest transitions. The index is at 633 nm, from ε∞ in a finite field, with that spectrum's dispersion.", "check_against_measurements": {"summary": "Against measurements on dense films and bulk glasses of oxides and oxynitrides, this method's mean error, and its root-mean-square error in a change, were: density 1% low and 5% (45 cases); Young's modulus 18% low and 21% (29 cases); index 1% high and 3% (34 cases); dielectric constant κ 3% low and 37% (76 cases); Tauc gap 13% low and 23% (31 cases, and 1 with no value). Over amorphous materials of all sorts, they were 1% high and 2% for 50 bond lengths, and 1% high and 13% for 53 coordination numbers. No formation energy or thermal conductivity was compared.", "properties": {"density": {"bar": "met", "least_change_taken_as_resolved": "12%"}, "Young's modulus": {"bar": "missed, with an error in a change of 21% (23% among films), against a bar of 11% and 64% for predicting no change", "least_change_taken_as_resolved": "26%"}, "refractive index": {"bar": "missed, with an error in a change of 4.1% among films, against a bar of 3.5% and 19% for predicting no change", "least_change_taken_as_resolved": "7%"}, "dielectric constant κ": {"bar": "missed, with an error in a change of 37% (45% among films), against a bar of 15% and 90% for predicting no change", "least_change_taken_as_resolved": "45%"}, "Tauc gap": {"bar": "missed, with an error in a change of 23%, against a bar of 9% and 39% for predicting no change", "least_change_taken_as_resolved": "26%"}, "mean bond length": {"bar": "missed, with an error in a change of 2.7% among films, against a bar of 2% and 22% for predicting no change", "least_change_taken_as_resolved": "4%"}, "mean coordination number": {"bar": "missed, with an error in a change of 13% (15% among films), against a bar of 10% and 69% for predicting no change", "least_change_taken_as_resolved": "17%"}}}, "atoms_in_the_cell": {"Al": 25, "N": 26, "O": 33, "Si": 9, "Y": 11}, "density_g_per_cm3": 3.574, "youngs_modulus_gpa": 142.591, "mean_coordination": 4.578, "mean_bond_length_angstrom": 1.99, "formation_energy_ev_per_atom": -2.435, "bulk_modulus_gpa": 111.547, "shear_modulus_gpa": 55.399, "failures": [], "structure_from_the_learned_potential": {"cubic_cell_side_angstrom": 10.926, "positions_angstrom": {"Al": [[0.895, 3.756, 10.158], [9.303, 2.474, 9.186], [7.006, 8.632, 0.653], [7.747, 6.136, 10.458], [5.557, 6.148, 1.35], [8.651, 7.938, 7.023], [7.214, 5.182, 3.117], [6.612, 7.876, 8.723], [0.72, 6.273, 2.566], [1.805, 6.988, 9.127], [3.118, 3.27, 8.111], [4.365, 8.516, 10.221], [5.708, 0.59, 0.535], [8.654, 0.141, 7.71], [10.435, 9.784, 5.093], [3.085, 5.562, 6.827], [10.102, 6.625, 4.854], [9.556, 8.822, 9.75], [2.464, 8.368, 6.314], [8.769, 6.929, 2.168], [3.807, 6.315, 3.937], [5.016, 0.057, 3.683], [2.618, 5.324, 0.841], [2.472, 10.898, 5.892], [1.928, 8.673, 3.832]], "N": [[8.505, 6.31, 3.919], [4.378, 5.055, 0.306], [6.998, 0.576, 6.996], [8.144, 3.738, 8.325], [7.679, 3.454, 3.217], [10.893, 4.209, 8.299], [6.809, 7.824, 6.824], [6.537, 1.143, 3.684], [1.96, 9.651, 2.322], [1.307, 9.573, 5.351], [5.52, 6.099, 3.199], [6.226, 6.122, 9.332], [3.151, 9.703, 10.594], [2.097, 6.963, 7.37], [1.839, 3.691, 1.158], [7.442, 5.775, 1.292], [9.644, 0.31, 5.932], [3.413, 7.92, 4.728], [1.336, 5.683, 10.419], [10.408, 6.902, 1.363], [7.083, 10.419, 0.711], [4.184, 4.768, 8.206], [8.079, 1.101, 9.567], [3.956, 0.517, 5.036], [9.419, 5.528, 10.094], [7.948, 7.998, 10.128]], "O": [[10.316, 2.865, 10.603], [1.464, 1.052, 6.87], [4.476, 0.055, 1.852], [10.166, 1.287, 8.165], [6.082, 9.65, 4.253], [5.396, 7.86, 0.653], [9.636, 8.212, 5.62], [2.229, 2.741, 9.503], [4.761, 1.248, 10.142], [6.209, 2.193, 1.115], [6.181, 3.305, 6.209], [2.236, 0.891, 0.768], [10.881, 5.377, 5.767], [3.94, 5.215, 5.342], [3.592, 7.023, 9.665], [5.424, 9.12, 8.947], [2.252, 3.14, 3.881], [9.777, 10.203, 10.834], [4.826, 3.095, 2.968], [0.109, 7.777, 9.69], [2.095, 3.959, 6.755], [4.046, 1.885, 7.627], [10.008, 10.062, 3.39], [2.538, 6.185, 2.425], [10.638, 2.813, 5.972], [0.558, 7.331, 3.919], [8.951, 1.103, 1.432], [9.131, 9.337, 8.093], [3.201, 9.848, 7.24], [7.729, 8.366, 2.27], [0.108, 2.144, 2.617], [8.864, 6.225, 7.531], [0.108, 4.631, 2.904]], "Si": [[0.411, 4.15, 6.667], [8.448, 0.313, 0.056], [4.606, 5.636, 9.612], [10.716, 6.424, 10.716], [1.201, 3.365, 2.722], [2.943, 10.357, 1.198], [10.804, 1.322, 6.639], [6.354, 2.518, 2.729], [9.377, 4.957, 8.492]], "Y": [[2.892, 0.474, 9.14], [7.788, 2.068, 5.379], [3.759, 2.621, 0.947], [5.402, 10.016, 6.561], [6.608, 7.645, 4.442], [6.227, 2.074, 8.394], [0.218, 0.113, 1.776], [7.954, 10.48, 2.936], [6.622, 5.176, 7.227], [9.411, 3.334, 1.689], [4.038, 2.841, 5.056]]}}, "structure_relaxed_by_dft": {"cubic_cell_side_angstrom": 10.914, "positions_angstrom": {"Al": [[0.903, 3.735, 10.178], [9.297, 2.475, 9.166], [7.005, 8.62, 0.656], [7.739, 6.124, 10.45], [5.542, 6.139, 1.354], [8.65, 7.936, 7.014], [7.198, 5.174, 3.116], [6.62, 7.87, 8.716], [0.718, 6.267, 2.572], [1.807, 6.988, 9.12], [3.109, 3.265, 8.098], [4.363, 8.505, 10.207], [5.703, 0.591, 0.534], [8.649, 0.151, 7.708], [10.423, 9.77, 5.074], [3.075, 5.559, 6.81], [10.087, 6.623, 4.851], [9.55, 8.818, 9.736], [2.465, 8.361, 6.31], [8.752, 6.914, 2.171], [3.799, 6.305, 3.93], [5.012, 0.049, 3.681], [2.617, 5.318, 0.84], [2.464, 10.891, 5.887], [1.93, 8.659, 3.837]], "N": [[8.492, 6.286, 3.919], [4.378, 5.038, 0.303], [6.992, 0.578, 6.98], [8.128, 3.741, 8.313], [7.663, 3.448, 3.214], [10.874, 4.185, 8.296], [6.807, 7.812, 6.82], [6.522, 1.14, 3.67], [1.962, 9.636, 2.328], [1.303, 9.56, 5.355], [5.509, 6.086, 3.199], [6.224, 6.116, 9.32], [3.139, 9.686, 10.581], [2.088, 6.957, 7.362], [1.826, 3.687, 1.153], [7.43, 5.766, 1.294], [9.619, 0.306, 5.909], [3.413, 7.906, 4.732], [1.338, 5.675, 10.402], [10.394, 6.879, 1.368], [7.082, 10.404, 0.701], [4.178, 4.762, 8.194], [8.074, 1.099, 9.542], [3.943, 0.515, 5.021], [9.41, 5.524, 10.083], [7.948, 7.983, 10.122]], "O": [[10.303, 2.849, 10.597], [1.454, 1.057, 6.857], [4.474, 0.048, 1.846], [10.146, 1.295, 8.136], [6.087, 9.641, 4.262], [5.393, 7.851, 0.653], [9.604, 8.212, 5.596], [2.242, 2.743, 9.504], [4.761, 1.248, 10.122], [6.208, 2.198, 1.101], [6.181, 3.313, 6.188], [2.229, 0.885, 0.77], [10.863, 5.378, 5.771], [3.934, 5.206, 5.333], [3.593, 7.012, 9.652], [5.427, 9.106, 8.939], [2.253, 3.141, 3.885], [9.774, 10.196, 10.82], [4.808, 3.082, 2.956], [0.117, 7.777, 9.683], [2.087, 3.958, 6.751], [4.038, 1.885, 7.604], [10.011, 10.043, 3.368], [2.536, 6.175, 2.425], [10.619, 2.816, 5.951], [0.553, 7.329, 3.921], [8.935, 1.112, 1.429], [9.126, 9.33, 8.081], [3.191, 9.844, 7.238], [7.719, 8.354, 2.273], [0.104, 2.14, 2.623], [8.863, 6.231, 7.53], [0.112, 4.626, 2.914]], "Si": [[0.406, 4.143, 6.663], [8.441, 0.32, 0.049], [4.606, 5.627, 9.599], [10.706, 6.413, 10.709], [1.2, 3.36, 2.724], [2.942, 10.337, 1.2], [10.78, 1.319, 6.61], [6.342, 2.514, 2.721], [9.368, 4.952, 8.484]], "Y": [[2.884, 0.468, 9.127], [7.786, 2.085, 5.357], [3.757, 2.612, 0.943], [5.398, 10.002, 6.567], [6.586, 7.634, 4.455], [6.208, 2.084, 8.374], [0.224, 0.121, 1.758], [7.953, 10.469, 2.94], [6.619, 5.181, 7.212], [9.395, 3.335, 1.69], [4.045, 2.834, 5.059]]}}, "run_times": ["melt and quench on the learned potential PET-MAD-S 1.6 (with VASP's single points, to correct its pressure), 6 runs (100 to 104 atoms): 9,518 to 10,753 s each on 4 vCPUs (AMD EPYC).", "r²SCAN+rVV10 relaxation in VASP, 6 runs (100 to 104 atoms): 217 to 925 s each on 16 vCPUs (AMD EPYC, Intel Xeon).", "r²SCAN response to a field in VASP, 4 runs (100 to 104 atoms): 934 to 1,849 s each on 16 vCPUs (AMD EPYC, Intel Xeon).", "r²SCAN+rVV10 force constants in VASP, 4 runs (100 to 104 atoms): 620 to 818 s each on 16 vCPUs (AMD EPYC, Intel Xeon).", "r²SCAN+rVV10 elastic constants in VASP, 6 runs (100 to 104 atoms): 624 to 1,445 s each on 16 vCPUs (AMD EPYC, Intel Xeon).", "HSE06 levels in VASP, 4 runs (100 to 104 atoms): 115 to 304 s each on 16 vCPUs (AMD EPYC, Intel Xeon).", "r²SCAN optical spectrum in VASP, 4 runs (100 to 104 atoms): 504 to 794 s each on 16 vCPUs (AMD EPYC, Intel Xeon)."]}